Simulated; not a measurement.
{"formula": "C9H25NOPbSi2", "space_group": "P-1", "property": "band gap", "method": {"name": "HSE06, without phonons or spin–orbit coupling, but for the values that name the coupling", "program": "dft", "known_error": "In our tests on crystals of molecules or rare-gas atoms, HSE06's gap was 2 to 4.6 eV narrower than our G₀W₀'s and 3.8 narrower than one measured band gap, though 0.3 above one edge of absorption."}, "notes": ["HSE06's band edges were sought on its k-mesh, at points where the ground state's bands lie at or near their edges, and where its own levels pointed to a narrower gap. So a place that symmetry doesn't fix is usually taken from those bands, and is only rough.", "The change that spin–orbit coupling makes to the gap is from HSE06 made self-consistent with it.", "Coordinates of k are in the reciprocal axes of the conventional cell."], "values": {"band_gap_eV": 4.4, "gap_type": "indirect, but nearly direct", "valence_top_at": "zone-boundary point k = (0.5, 0.5, 0.5)", "conduction_bottom_at": "near k = (0.3, −0.04, 0.29)", "least_direct_gap_eV": 4.41, "least_direct_gap_at": "zone-boundary point k = (0.5, 0, 0.5)", "band_gap_with_spin_orbit_eV": 4.21, "least_direct_gap_with_spin_orbit_eV": 4.23}, "structure": {"cell": {"a": 7.182, "b": 10.369, "c": 11.415, "alpha": 86.29, "beta": 70.69, "gamma": 70.79}, "sites": [["N", "2i", 0.1579, 0.285, 0.2795], ["H", "2i", 0.028, 0.933, 0.7854], ["H", "2i", 0.0421, 0.1865, 0.717], ["H", "2i", 0.0532, 0.3275, 0.7907], ["H", "2i", 0.0694, 0.0621, 0.0506], ["H", "2i", 0.1295, 0.5141, 0.8685], ["H", "2i", 0.1311, 0.6394, 0.9636], ["H", "2i", 0.1706, 0.0015, 0.3983], ["H", "2i", 0.1508, 0.7416, 0.1395], ["H", "2i", 0.1294, 0.109, 0.5242], ["H", "2i", 0.2417, -0.0037, 0.136], ["H", "2i", 0.2669, 0.6297, 0.8036], ["H", "2i", 0.277, 0.5255, 0.2414], ["H", "2i", 0.2437, 0.7724, 0.3895], ["H", "2i", 0.2997, 0.2573, 0.9182], ["H", "2i", 0.3149, 1.0103, 0.7648], ["H", "2i", 0.3686, 0.9742, 0.466], ["H", "2i", 0.3542, 0.3715, 0.0006], ["H", "2i", 0.3904, 0.2737, 0.5083], ["H", "2i", 0.3659, 0.794, 0.6089], ["H", "2i", 0.3357, 0.8729, 0.8641], ["H", "2i", 0.4254, 0.7158, 0.2394], ["H", "2i", 0.4392, 0.6093, 0.3652], ["H", "2i", 0.4884, 0.194, -0.0067], ["H", "2i", 0.4579, 0.3652, 0.3728], ["H", "2i", 0.4672, -0.0097, 0.862], ["Pb", "2i", 0.1251, 0.5581, 0.5942], ["Si", "2i", 0.1234, 0.2528, 0.1433], ["Si", "2i", 0.3518, 0.1725, 0.328], ["C", "2i", 0.0524, 0.7178, 0.2282], ["C", "2i", 0.1005, 0.0785, 0.1351], ["C", "2i", 0.1242, 0.6205, 0.8722], ["C", "2i", 0.1841, 0.6212, 0.2984], ["C", "2i", 0.2466, 0.0527, 0.4395], ["C", "2i", 0.3316, 0.6831, 0.3248], ["C", "2i", 0.3374, 0.2704, 0.0011], ["C", "2i", 0.4229, 0.9344, 0.8037], ["C", "2i", 0.4689, 0.2632, 0.4077], ["O", "2i", 0.0497, 0.5902, 0.412]], "relaxed_in": "r²SCAN+rVV10", "starting_structure": "a measured one from the Crystallography Open Database"}, "ground_state": {"method": "r²SCAN+rVV10", "program": "dft", "energy_above_hull_meV_per_atom": 122, "band_gap_eV": 3.61, "band_gap_with_spin_orbit_eV": 3.43, "magnetic_order": "none"}, "notes_on_the_results": {"notes": ["The remaining notes are on the crystal's structure and ground state.", "Its volume ends 5% smaller than in the measured structure from which it began. The calculation leaves out thermal and zero-point expansion."]}, "run_times": {"this_property": ["HSE06 single point with band energies, 2 runs (78 atoms): 39 s (8 k-points, bands at 4 k-points) and 80 s (12 k-points, bands at 9 k-points) on 32 vCPUs (Intel Xeon).", "HSE06+SOC single point with band energies (78 atoms, 8 k-points, bands at 4 k-points): 5.3 min on 32 vCPUs (Intel Xeon).", "Together these used 3.9 vCPU-hours."]}}